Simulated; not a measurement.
{"formula": "ZnAs2O4", "space_group": "P2_1/c", "property": "band gap", "method": {"name": "HSE06, without phonons or spin–orbit coupling, but for the values that name the coupling", "program": "dft"}, "notes": ["HSE06's band edges were sought on its k-mesh, at points where the ground state's bands lie at or near their edges, and where its own levels pointed to a narrower gap. So a place that symmetry doesn't fix is usually taken from those bands, and is only rough.", "Coordinates of k are in the reciprocal axes of the conventional cell."], "values": {"band_gap_eV": 4.84, "gap_type": "indirect", "valence_top_at": "near k = (0, 0.33, 0)", "conduction_bottom_at": "near k = (0.38, 0.45, −0.12)", "least_direct_gap_eV": 5.0, "least_direct_gap_at": "near k = (0.37, 0.45, −0.18)", "band_gap_with_spin_orbit_eV": 4.83}, "structure": {"cell": {"a": 4.532, "b": 4.989, "c": 17.471, "beta": 91.06}, "sites": [["Zn", "4e", 0.2452, 0.0121, 0.2487], ["As", "4e", 0.0094, 0.7266, 0.0906], ["As", "4e", 0.4926, 0.7175, 0.9068], ["O", "4e", 0.0093, 0.2347, 0.8091], ["O", "4e", 0.1097, 0.6205, 0.9117], ["O", "4e", 0.3915, 0.6295, 0.0836], ["O", "4e", 0.496, 0.2373, 0.6936]], "relaxed_in": "r²SCAN+rVV10", "starting_structure": "a measured one from the Crystallography Open Database"}, "ground_state": {"method": "r²SCAN+rVV10", "program": "dft", "energy_above_hull_meV_per_atom": 0, "band_gap_eV": 3.95, "magnetic_order": "none"}, "notes_on_the_results": {"notes": ["The gap with spin–orbit coupling is HSE06's, less the 0.01 eV that the coupling takes from the gap in r²SCAN on this structure.", "The remaining notes are on the crystal's structure and ground state.", "An estimate puts this formula's other structure higher. It rests on a stored DFT result in the DFT code's r²SCAN+D4, shifted by a fit to the scale of the DFT code's r²SCAN+rVV10. Only the shift depends on a structure that a learned potential relaxed."], "on_the_method": {"known_error": "In our tests on crystals other than halides to which it gave 4 to 6 eV, HSE06 missed 14 measured band gaps by 0.4 eV on average, nearly always too narrow, and 28 edges of absorption by as much, either way."}}, "run_times": {"this_property": ["HSE06 single point with band energies (28 atoms, 18 k-points, bands at 2 k-points): 1.7 min on 16 vCPUs (AMD EPYC).", "r²SCAN single point (28 atoms, 24 k-points): 17 s on 4 vCPUs (AMD EPYC).", "r²SCAN single point (28 atoms, 96 k-points): 15 s on 16 vCPUs (AMD EPYC).", "r²SCAN single point with band energies, 3 runs (28 atoms, 24 k-points): from 13 s (bands at 51 k-points) to 25 s (bands at 63 k-points) on 16 vCPUs, summing to 52 s.", "r²SCAN+SOC single point with band energies (28 atoms, 24 k-points, with a search for the band edges over many further k-points): 35 min on 16 vCPUs (AMD EPYC).", "Together these used 10 vCPU-hours.", "Of these, the runs added for a study of the band edges with spin–orbit coupling (methods run: r²SCAN, r²SCAN+SOC) used 9.6 vCPU-hours.", "A calculation may also rest on runs that weren't added for it."]}}